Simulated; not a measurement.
{"film": "amorphous In–Ga oxide (In:Ga = 3:1)", "defect": "one added H", "method": "Plane-wave PAW DFT in VASP 6.6.1, with the potentials In_d, Ga_d_GW, Zn, O and H, at 450 eV, in a periodic amorphous cell of about 72 metal atoms, made self-consistent at the one k-point (¼, ¼, ¼). Each run begins with a rough one in PBEsol, which in a charged cell gives a BRMIX warning, as it starts from neutral atoms. Every run is a single point at a structure that r²SCAN relaxed in our DFT code, in a cell that a learned potential had quenched. A defect's structure is a minimum from a search about one site. It needn't be the lowest there, nor its charge the stable one. The cell has one defect for about 100 O, and a uniform background cancels any charge. Its O are matched to the perfect film's by the least movement, which also names any vacant site, and a distance from the defect is from the nearest of that site and its H. The O K edge is the absorption of X-rays by one O's 1s electron, in the dipole approximation, as the mean of three polarisations. The cell is made self-consistent, without spin, with a whole 1s electron or half of one taken from that O and from the cell, in the meta-GGA r²SCAN or LAK. With that density held, the empty levels are found at four special k-points. A line's energy is its level, plus the cost in total energy of the whole hole in the same functional, plus one constant for each method, which puts crystalline ZnO's highest peak at 537.6 eV, the median of seven published spectra, which span 1.1 eV. Lines are Gaussians, 1 eV wide at half height, and there are no vibrations or excitations of a second electron. Everything is for 528 to 548 eV. The edge is where the cross-section first reaches 0.25 Mb, the mean energy is weighted by it, and a peak is a maximum that stands out by 3% of the highest. An initial-state shift is the depth of r²SCAN's 1s level with no hole, less the mean in the perfect cell. For that, the levels of the half of the atoms that lie furthest from the defect are aligned with the perfect cell's. The O is the hydroxyl's, or at a vacancy the one within 4 Å whose level the vacancy changes most, up or down. It's compared with the O at the same site of the perfect film. A film's spectrum would be the mean over all its O. The initial-state shifts aren't corrected for the charged defect's periodic images or background. In, Ga and Zn count as bonded to O within 2.65, 2.35 and 2.5 Å, and to H within 2.45, 2.2 and 2.25, and H to O within 1.3.", "film's_making": "The film is modelled by 8 cubic, periodic and stoichiometric cells of 180 atoms, with no surface and no hydrogen of their own. A learned potential cooled each from a melt, at 10 K/ps from 1,900 to 700 K, at no pressure. r²SCAN relaxed the cells to zero pressure, though a cube keeps a shear stress of about 1 GPa, and aged them: it put a vacancy (neutral, and +2) or a proton at each O, or a hydride beside each metal atom, relaxed, undid that and relaxed again, and kept any form that was over 0.04 eV lower with no O–O or metal–metal bond. A wider search can still find lower ones. A sputtered or ALD film isn't made so, and its structure may differ.", "known_errors": "At three sites in r²SCAN with a whole hole, a 3×3×3 mesh in place of the four k-points changed the cross-section by 1% on average, and moved the edge and peaks by at most 0.1 eV, though a faint peak can come or go. No larger cell was tried, and no second code has repeated a spectrum.", "lab_check": "Six measured peaks of crystalline β-Ga₂O₃, In₂O₃ and Mg(OH)₂ were compared with our nearest ones. On the scale that we had fixed beforehand, from the highest peaks of ZnO and MgO, r²SCAN's with a whole hole were 1.0 eV off on average, or 30% of the peaks' spacing, which misses our bar of 15%. That matched different peaks of MgO, so after seeing the spectra we set the scale here on ZnO alone. On it the miss is 0.5 eV (15%) with a whole hole in either functional, which is no fresh test. Half a hole does as well on the oxides, but gives no separate first peak in the hydroxide. The heights weren't checked, and we found no measured spectrum of a film like these or of a defect.", "series": "O K edges: added H atoms in amorphous In–Ga oxide (In:Ga = 3:1)", "cell": {"name": "cell 2, site 144", "atoms_with_no_defect": "In54 Ga18 O108", "side_Å": 13.36, "film's_density_g/cm³": 6.51}, "charge": "+1", "hydrogen_is": "a hydroxyl", "atoms_within_4_Å_of_the_defect_or_described_below,_by_their_numbers_in_this_cell,_xyz_in_Å": "H 180: 0.00 0.00 0.00; O 133: 0.60 0.34 -0.71; O 139: -0.96 -0.35 1.53; O 123: 0.85 -2.35 0.18; In 8: -0.15 1.42 2.20; In 25: 1.38 -1.50 -1.71; In 3: -0.39 1.02 -2.59; O 104: -2.27 0.31 -1.76; In 33: -2.82 0.66 0.37; O 89: 1.08 2.61 0.82; In 6: 2.65 1.37 -0.18; O 144: -1.65 2.40 0.99; In 32: 0.29 -2.05 2.40; Ga 66: -0.37 3.26 -0.17; O 92: 0.06 -0.91 -3.24; O 130: 3.28 -0.32 0.99; O 116: 2.84 0.13 -1.96; O 84: -2.17 -2.66 -0.88; O 160: -0.48 2.98 -1.92; In 27: -1.72 -2.02 -2.83; In 44: -0.49 -3.85 -0.43", "about_this_form": ["The film doesn't go back once this defect is undone, so its changes include a lasting rearrangement."], "O": "atom 133", "is": "a hydroxyl's O", "neighbours_(and_how_many_O_each_metal_has)": "In at 2.23 Å (6 O), In at 2.25 Å (6 O), In at 2.36 Å (6 O); H at 0.989 Å", "from_the_defect_Å": 0.99, "in_the_perfect_film": "In at 2.18 Å (5 O), In at 2.26 Å (6 O), In at 2.27 Å (5 O), In at 2.31 Å (6 O)", "moved_from_there_Å": 0.36, "initial-state_shift_in_r²SCAN_eV": 0.6, "of_which_the_change_from_the_perfect_film_eV": 0.8, "absorption_in_the_perfect_film": {"cross-section_in_Mb_at_every_0.5_eV_from_528_eV": {"r²SCAN, whole hole": "0.00 0.00 0.00 0.00 0.02 0.07 0.20 0.45 0.77 0.99 1.01 0.79 0.51 0.41 0.45 0.57 0.75 0.90 0.93 0.86 0.72 0.60 0.54 0.50 0.45 0.43 0.42 0.39 0.36 0.31 0.30 0.32 0.36 0.37 0.34 0.33 0.35 0.38 0.39 0.38 0.36", "r²SCAN, half a hole": "0.00 0.00 0.00 0.02 0.06 0.13 0.28 0.50 0.76 1.01 1.15 0.91 0.57 0.46 0.51 0.64 0.85 1.05 1.14 1.05 0.88 0.80 0.74 0.66 0.58 0.54 0.52 0.50 0.43 0.38 0.36 0.38 0.41 0.39 0.37 0.39 0.42 0.44 0.43 0.41 0.41", "LAK, whole hole": "0.00 0.00 0.00 0.00 0.02 0.07 0.22 0.47 0.77 0.95 0.95 0.74 0.49 0.42 0.46 0.58 0.74 0.87 0.88 0.81 0.70 0.59 0.52 0.48 0.45 0.42 0.41 0.38 0.35 0.32 0.30 0.31 0.35 0.37 0.33 0.32 0.34 0.37 0.39 0.37 0.34"}, "peaks_in_eV_(and_Mb)": {"r²SCAN, whole hole": "532.8 (1.02), 536.8 (0.93), 544.3 (0.37), 547.1 (0.39)", "r²SCAN, half a hole": "532.9 (1.15), 537.0 (1.14), 544.0 (0.41)", "LAK, whole hole": "532.7 (0.97), 536.7 (0.89), 544.3 (0.37), 547.0 (0.39)"}, "edge_eV": {"r²SCAN, whole hole": 531.12, "r²SCAN, half a hole": 530.91, "LAK, whole hole": 531.08}, "mean_energy_eV": {"r²SCAN, whole hole": 538.15, "r²SCAN, half a hole": 538.19, "LAK, whole hole": 538.14}}, "absorption_with_the_defect": {"cross-section_in_Mb_at_every_0.5_eV_from_528_eV": {"r²SCAN, whole hole": "0.00 0.00 0.00 0.00 0.00 0.00 0.00 0.01 0.03 0.09 0.23 0.40 0.57 0.68 0.68 0.63 0.73 0.93 1.00 1.08 1.13 1.25 1.32 1.04 0.77 0.66 0.59 0.51 0.45 0.45 0.41 0.36 0.32 0.33 0.36 0.36 0.36 0.35 0.33 0.34 0.35", "r²SCAN, half a hole": "0.00 0.00 0.00 0.00 0.00 0.00 0.01 0.02 0.07 0.15 0.26 0.38 0.52 0.67 0.66 0.50 0.49 0.59 0.70 0.81 0.87 1.05 1.32 1.39 1.28 1.20 1.10 0.87 0.73 0.67 0.59 0.49 0.41 0.40 0.41 0.43 0.42 0.40 0.40 0.41 0.41", "LAK, whole hole": "0.00 0.00 0.00 0.00 0.00 0.00 0.00 0.00 0.02 0.08 0.20 0.36 0.53 0.66 0.69 0.67 0.76 0.96 1.04 1.08 1.12 1.16 1.24 1.03 0.75 0.63 0.57 0.51 0.45 0.44 0.43 0.37 0.33 0.32 0.35 0.36 0.36 0.35 0.34 0.33 0.34"}, "peaks_in_eV_(and_Mb)": {"r²SCAN, whole hole": "534.7 (0.69), 538.8 (1.33)", "r²SCAN, half a hole": "534.7 (0.69), 539.4 (1.40)", "LAK, whole hole": "538.9 (1.24)"}, "edge_eV": {"r²SCAN, whole hole": 533.05, "r²SCAN, half a hole": 532.94, "LAK, whole hole": 533.16}, "mean_energy_eV": {"r²SCAN, whole hole": 539.32, "r²SCAN, half a hole": 539.9, "LAK, whole hole": 539.34}}, "change_from_the_perfect_film_eV": {"edge": {"r²SCAN, whole hole": 1.93, "r²SCAN, half a hole": 2.03, "LAK, whole hole": 2.07}, "mean energy": {"r²SCAN, whole hole": 1.17, "r²SCAN, half a hole": 1.71, "LAK, whole hole": 1.2}}, "run_times": ["r²SCAN ground state, with core levels and field gradients, in VASP, 2 runs (180 to 181 atoms): 739 to 831 s each on 16 vCPUs (AMD EPYC).", "r²SCAN single point with a core hole, and its absorption at that density, in VASP, 2 runs (180 to 181 atoms): 2,508 to 2,567 s each on 16 vCPUs (AMD EPYC, Intel Xeon).", "r²SCAN single point with half a core hole, and its absorption at that density, in VASP, 2 runs (180 to 181 atoms): 1,886 to 2,992 s each on 16 vCPUs (AMD EPYC, Intel Xeon).", "LAK single point with a core hole, and its absorption at that density, in VASP, 2 runs (180 to 181 atoms): 2,560 to 3,217 s each on 16 vCPUs (Intel Xeon).", "LAK ground state, with core levels and field gradients, in VASP, 2 runs (180 to 181 atoms): 803 to 1,140 s each on 16 vCPUs (AMD EPYC)."]}